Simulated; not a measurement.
{"material": "amorphous Zr₀.₆Ga₀.₄O₁.₈ on Si", "family": "amorphous insulators on silicon, germanium and other cubic channels", "design": {"channel": "Si", "host": "Zr", "guest": "Ga", "share": 0.4, "nitrogen": 0}, "what": "one periodic stack of amorphous Zr₀.₆Ga₀.₄O₁.₈ and Si(001), with two interfaces", "formula": "Ga16Zr24O88Si88", "method": "A stack is periodic, with two abrupt interfaces on Si(001), and has no native oxide, interlayer, hydrogen or fixed charge. The insulator has just enough extra anions to take the electrons of the faces' cut bonds. The insulator was melted and quenched between the faces by the learned potential PET-MAD, with every mass set to 25 u, under restraints that keep the channel whole, its back bonds free of anions, the anions apart and the film unpolarised. Then r²SCAN relaxed it for up to about eight steps at one k-point, with the channel's inner planes held, and lined up the two sides by the potentials at their atoms. The insulator's edges are medians over 6 cells of the glass alone, which PET-MAD quenched and r²SCAN relaxed. They are from PBE0 with 1/ε∞ of exact exchange, in one snapshot of PET-MAD's zero-point and 300 K vibrations. The channel's edges are HSE06's at r²SCAN's lattice, with the valence edge raised as spin–orbit coupling raises r²SCAN's. The code is our DFT code, but for the channel's lattice and spin–orbit shift and the glass's ε∞, which are VASP's.", "check_against_measurements": {"summary": "This method failed its check, against internal photoemission from one group on 12 channels and photoemission from seven groups on silicon. Between channels, a change in the insulator's conduction edge over the channel's valence edge was 0.68 eV off (root mean square), where 0.5 was allowed and predicting no change gives 0.70. A change of insulator was 0.69 eV off for electrons, against 0.64, and 0.87 for holes, against 0.92. Without silica, both were about twice as far off as predicting no change. Against internal photoemission, the conduction edges of insulators other than silica lay 0.5 eV too low on silicon, on average, and 0.5 eV too high on germanium. Barriers for holes were 0.7 eV too high on average, and Al₂O₃'s and HfO₂'s on silicon 0.9 to 2.3 eV too high. Nine of the alloy channels weren't compared, SiGe among them. The channel's gap, which the barrier for electrons subtracts, is unchecked, as are the density, the permittivity and the bonds.", "properties": {}}, "caveats": ["The potential feels no long-range field, and it sets where the ions near the interface end up, and so the interface's dipole. Melting eight pairs again in r²SCAN moved their mean barriers by up to 0.7 eV, and the standard errors leave that out.", "A stack has a gap if r²SCAN gives it over 0.3 eV at its one k-point. The others are averaged in, and the mean is unsound if they are the majority.", "By our own rule, a cell is partly crystallised if its cations' strongest Bragg peak is over half a perfect crystal's. Glassy ones have 0.15 to 0.4 of it, and some lie between.", "The hybrid's gaps of these glasses can miss those of real films by about 2 eV either way. Silica's is 9.9 eV against a measured 8.9 (Afanas'ev and Stesmans, 2000)."], "why_null": "On silicon, melts by this potential put the conduction edges of Al₂O₃, AlN and ZrO₂ 0.9 to 1.7 eV below those from internal photoemission, so such melts' barriers are left null where the cations are mostly Al or mostly Zr.", "against_photoemission": "This very pair wasn't compared. In the check's ZrO₂ on Si, the insulator's conduction edge over the channel's valence edge is 0.57 eV below the median of 3 series of measurements (whose values span 1.0 eV), and the barrier for holes is 0.30 eV above the median of 3 series of measurements (whose values span 0.6 eV). This design may miss by another amount.", "this_stack": {"electron_barrier_ev": null, "hole_barrier_ev": null, "r2scan_gap_at_one_k_point_ev": 0.899}, "mean_of_all_stacks": {"electron_barrier_ev": null, "hole_barrier_ev": null, "percent_with_a_gap": 100.0}, "partly_crystallised": false, "strongest_bragg_peak_of_the_cations": 0.298, "mean_atom_of_the_channel_faces": {"bonds_to_insulator_anions": 2.062, "bonds_to_insulator_cations": 0.0, "bonds_along_the_face": 0.0, "share_with_under_four_bonds": 0.0}, "largest_force_left_ev_angstrom": 0.142, "quench_ps": 14.4, "structure_from_learned_potential": {"lattice_angstrom": [[10.88, 0.0, 0.0], [0.0, 10.88, 0.0], [0.0, 0.0, 29.804]], "sites_fractional": [["Si", 0.9761, 0.9654, 0.4616], ["Si", 0.2675, 0.2797, 0.4516], ["Si", 0.977, 0.498, 0.459], ["Si", 0.2719, 0.7793, 0.4565], ["Si", 0.4829, 0.9845, 0.4606], ["Si", 0.7772, 0.2827, 0.4602], ["Si", 0.4763, 0.4778, 0.4564], ["Si", 0.7595, 0.7687, 0.47], ["Si", 0.1216, 0.3893, 0.411], ["Si", 0.3778, 0.127, 0.4124], ["Si", 0.1222, 0.8758, 0.4116], ["Si", 0.3755, 0.6288, 0.4125], ["Si", 0.6285, 0.3775, 0.4125], ["Si", 0.8764, 0.1238, 0.4174], ["Si", 0.6279, 0.8755, 0.4136], ["Si", 0.8701, 0.6377, 0.4119], ["Si", 0.0002, 0.2496, 0.3678], ["Si", 0.2495, 0.0029, 0.3663], ["Si", 0.0014, 0.7495, 0.3651], ["Si", 0.2508, 0.5062, 0.3651], ["Si", 0.5039, 0.25, 0.3661], ["Si", 0.7509, 0.0031, 0.3677], ["Si", 0.5037, 0.7514, 0.3664], ["Si", 0.7517, 0.5045, 0.3662], ["Si", 0.125, 0.125, 0.3194], ["Si", 0.375, 0.375, 0.3194], ["Si", 0.125, 0.625, 0.3194], ["Si", 0.375, 0.875, 0.3194], ["Si", 0.625, 0.125, 0.3194], ["Si", 0.875, 0.375, 0.3194], ["Si", 0.625, 0.625, 0.3194], ["Si", 0.875, 0.875, 0.3194], ["Si", 0.0, 0.0, 0.2738], ["Si", 0.25, 0.25, 0.2738], ["Si", 0.0, 0.5, 0.2738], ["Si", 0.25, 0.75, 0.2738], ["Si", 0.5, 0.0, 0.2738], ["Si", 0.75, 0.25, 0.2738], ["Si", 0.5, 0.5, 0.2738], ["Si", 0.75, 0.75, 0.2738], ["Si", 0.125, 0.375, 0.2281], ["Si", 0.375, 0.125, 0.2281], ["Si", 0.125, 0.875, 0.2281], ["Si", 0.375, 0.625, 0.2281], ["Si", 0.625, 0.375, 0.2281], ["Si", 0.875, 0.125, 0.2281], ["Si", 0.625, 0.875, 0.2281], ["Si", 0.875, 0.625, 0.2281], ["Si", 0.0, 0.25, 0.1825], ["Si", 0.25, 0.0, 0.1825], ["Si", 0.0, 0.75, 0.1825], ["Si", 0.25, 0.5, 0.1825], ["Si", 0.5, 0.25, 0.1825], ["Si", 0.75, 0.0, 0.1825], ["Si", 0.5, 0.75, 0.1825], ["Si", 0.75, 0.5, 0.1825], ["Si", 0.125, 0.125, 0.1369], ["Si", 0.375, 0.375, 0.1369], ["Si", 0.125, 0.625, 0.1369], ["Si", 0.375, 0.875, 0.1369], ["Si", 0.625, 0.125, 0.1369], ["Si", 0.875, 0.375, 0.1369], ["Si", 0.625, 0.625, 0.1369], ["Si", 0.875, 0.875, 0.1369], ["Si", 0.9999, 0.0009, 0.0882], ["Si", 0.2534, 0.2474, 0.0919], ["Si", 0.9997, 0.4992, 0.0908], ["Si", 0.2492, 0.7523, 0.0893], ["Si", 0.5025, 0.9962, 0.0885], ["Si", 0.7536, 0.245, 0.0897], ["Si", 0.4952, 0.5026, 0.0934], ["Si", 0.7484, 0.7502, 0.0907], ["Si", 0.125, 0.3698, 0.0471], ["Si", 0.3793, 0.1272, 0.0444], ["Si", 0.1304, 0.8784, 0.0412], ["Si", 0.3721, 0.6216, 0.0449], ["Si", 0.6206, 0.3756, 0.0513], ["Si", 0.8714, 0.1207, 0.0386], ["Si", 0.6233, 0.866, 0.0407], ["Si", 0.874, 0.624, 0.0458], ["Si", 0.0269, 0.2308, 0.9984], ["Si", 0.2401, 0.0283, 0.996], ["Si", 0.9841, 0.7628, 0.0], ["Si", 0.2666, 0.4727, 0.0016], ["Si", 0.4877, 0.2761, 0.0013], ["Si", 0.7693, 0.9634, 0.9928], ["Si", 0.5177, 0.7109, 0.9964], ["Si", 0.7273, 0.5081, 0.0051], ["Zr", 0.628, 0.6364, 0.5405], ["O", 0.0064, 0.0689, 0.6009], ["Zr", 0.6837, 0.9112, 0.8822], ["O", 0.0445, 0.7517, 0.5902], ["O", 0.6484, 0.8097, 0.5096], ["O", 0.8354, 0.4286, 0.7989], ["O", 0.0584, 0.4494, 0.7586], ["O", 0.9098, 0.5134, 0.8912], ["O", 0.5498, 0.242, 0.9534], ["O", 0.6579, 0.16, 0.7983], ["O", 0.8842, 0.8517, 0.7563], ["O", 0.7679, 0.9391, 0.582], ["Ga", 0.6719, 0.0742, 0.7431], ["O", 0.1306, 0.0577, 0.7389], ["O", 0.0142, 0.2327, 0.6769], ["Zr", 0.8151, 0.2537, 0.8173], ["Zr", 0.9272, 0.5727, 0.7522], ["Ga", 0.9391, 0.8243, 0.8215], ["O", 0.7131, 0.5119, 0.5814], ["Zr", 0.3491, 0.0658, 0.8884], ["O", 0.5482, 0.7536, 0.5868], ["O", 0.1962, 0.5645, 0.6688], ["O", 0.7209, 0.6675, 0.7362], ["O", 0.7744, 0.6379, 0.4988], ["O", 0.4936, 0.047, 0.7507], ["Ga", 0.2781, 0.4746, 0.6247], ["O", 0.2808, 0.2749, 0.7489], ["Ga", 0.3005, 0.4203, 0.9015], ["O", 0.2675, 0.3079, 0.6396], ["O", 0.1278, 0.1256, 0.9818], ["O", 0.8862, 0.3832, 0.4725], ["O", 0.4429, 0.5926, 0.7167], ["Zr", 0.0519, 0.8819, 0.7292], ["Ga", 0.0353, 0.4499, 0.5651], ["O", 0.2692, 0.6291, 0.8777], ["O", 0.3069, 0.0652, 0.6703], ["Zr", 0.4655, 0.5271, 0.7806], ["O", 0.5091, 0.0122, 0.6162], ["O", 0.0326, 0.286, 0.57], ["O", 0.1582, 0.0611, 0.8748], ["Zr", 0.1928, 0.3897, 0.7956], ["O", 0.0021, 0.2978, 0.9491], ["O", 0.7114, 0.9878, 0.9435], ["O", 0.6269, 0.6088, 0.9852], ["Ga", 0.0639, 0.6577, 0.6468], ["O", 0.7783, 0.4137, 0.9684], ["O", 0.0402, 0.6921, 0.9567], ["Zr", 0.8021, 0.5301, 0.6505], ["O", 0.512, 0.2849, 0.5793], ["O", 0.4486, 0.7357, 0.9488], ["O", 0.311, 0.8781, 0.8538], ["Zr", 0.4704, 0.6617, 0.8874], ["O", 0.8816, 0.8645, 0.9843], ["Ga", 0.6881, 0.7139, 0.7937], ["O", 0.0423, 0.0025, 0.509], ["O", 0.1144, 0.228, 0.8174], ["Zr", 0.2224, 0.7419, 0.8208], ["O", 0.6652, 0.94, 0.7039], ["Zr", 0.098, 0.2267, 0.8877], ["Zr", 0.3992, 0.1808, 0.6144], ["Ga", 0.7803, 0.5237, 0.8476], ["O", 0.5391, 0.3621, 0.7539], ["O", 0.9068, 0.1846, 0.768], ["O", 0.4282, 0.7995, 0.6779], ["O", 0.3163, 0.0007, 0.9503], ["Zr", 0.9296, 0.9058, 0.6055], ["O", 0.8563, 0.435, 0.7071], ["Zr", 0.1291, 0.1312, 0.544], ["O", 0.4872, 0.2155, 0.8619], ["O", 0.7114, 0.3716, 0.8774], ["O", 0.4383, 0.7068, 0.8189], ["O", 0.8471, 0.9244, 0.8556], ["Ga", 0.95, 0.222, 0.6197], ["O", 0.4257, 0.5464, 0.618], ["Ga", 0.5958, 0.3209, 0.6963], ["O", 0.498, 0.2005, 0.6735], ["Zr", 0.084, 0.5952, 0.9031], ["O", 0.3732, 0.3748, 0.4697], ["O", 0.6218, 0.5687, 0.8225], ["O", 0.9064, 0.2362, 0.876], ["O", 0.2776, 0.0922, 0.5748], ["O", 0.3751, 0.8814, 0.4705], ["O", 0.6278, 0.4668, 0.6672], ["Ga", 0.8576, 0.3647, 0.9187], ["O", 0.2754, 0.5751, 0.7779], ["Ga", 0.5599, 0.326, 0.9007], ["O", 0.1951, 0.2295, 0.4954], ["O", 0.1479, 0.7958, 0.6787], ["Ga", 0.7806, 0.8052, 0.7021], ["O", 0.5305, 0.0264, 0.5104], ["O", 0.0215, 0.5445, 0.5122], ["O", 0.8479, 0.6671, 0.8144], ["Zr", 0.4736, 0.9779, 0.6825], ["O", 0.1882, 0.525, 0.5738], ["O", 0.2804, 0.2496, 0.9073], ["Zr", 0.4622, 0.2215, 0.7951], ["O", 0.9133, 0.8948, 0.6709], ["O", 0.7182, 0.7006, 0.6504], ["Ga", 0.1247, 0.6658, 0.5437], ["Ga", 0.8849, 0.2706, 0.7163], ["O", 0.9657, 0.521, 0.6148], ["O", 0.7232, 0.2554, 0.5107], ["Zr", 0.2736, 0.6896, 0.7171], ["Zr", 0.2007, 0.1921, 0.6976], ["O", 0.9304, 0.6507, 0.6877], ["O", 0.6401, 0.7369, 0.8888], ["O", 0.3064, 0.8328, 0.7616], ["O", 0.2146, 0.4981, 0.95], ["O", 0.513, 0.9793, 0.8676], ["Zr", 0.4471, 0.9076, 0.8049], ["O", 0.0889, 0.9056, 0.8024], ["O", 0.7259, 0.2088, 0.7077], ["O", 0.3772, 0.3753, 0.9901], ["O", 0.2179, 0.7386, 0.5048], ["O", 0.0902, 0.7037, 0.7573], ["Zr", 0.6792, 0.3313, 0.5683], ["Zr", 0.5307, 0.6453, 0.6551], ["O", 0.8731, 0.8654, 0.4797], ["O", 0.0553, 0.7177, 0.8545], ["O", 0.5255, 0.5254, 0.5053], ["O", 0.3337, 0.0834, 0.8125], ["O", 0.3797, 0.3915, 0.817], ["Zr", 0.5933, 0.9242, 0.5624], ["Ga", 0.1589, 0.0635, 0.8048], ["O", 0.7978, 0.2881, 0.617], ["O", 0.1486, 0.4206, 0.867], ["O", 0.4639, 0.4722, 0.9012], ["O", 0.6324, 0.8671, 0.8048]]}, "structure_after_r2scan": {"lattice_angstrom": [[10.88, 0.0, 0.0], [0.0, 10.88, 0.0], [0.0, 0.0, 29.804]], "sites_fractional": [["Si", 0.9757, 0.9643, 0.4596], ["Si", 0.2684, 0.2785, 0.4506], ["Si", 0.9797, 0.4935, 0.4569], ["Si", 0.2725, 0.7777, 0.4554], ["Si", 0.4831, 0.9837, 0.4592], ["Si", 0.7781, 0.2805, 0.4588], ["Si", 0.4784, 0.4752, 0.4552], ["Si", 0.7612, 0.7657, 0.4651], ["Si", 0.1236, 0.3871, 0.4102], ["Si", 0.3781, 0.1267, 0.4122], ["Si", 0.1225, 0.8742, 0.4109], ["Si", 0.3774, 0.6278, 0.4124], ["Si", 0.6299, 0.3763, 0.4117], ["Si", 0.8768, 0.1228, 0.4165], ["Si", 0.6274, 0.8749, 0.414], ["Si", 0.8722, 0.6363, 0.4119], ["Si", 0.0002, 0.2493, 0.3671], ["Si", 0.2499, 0.0025, 0.366], ["Si", 0.0014, 0.7485, 0.3644], ["Si", 0.2518, 0.5061, 0.3647], ["Si", 0.5036, 0.2498, 0.3656], ["Si", 0.7501, 0.0015, 0.3672], ["Si", 0.5038, 0.752, 0.3661], ["Si", 0.7531, 0.5041, 0.3658], ["Si", 0.125, 0.125, 0.3194], ["Si", 0.375, 0.375, 0.3194], ["Si", 0.125, 0.625, 0.3194], ["Si", 0.375, 0.875, 0.3194], ["Si", 0.625, 0.125, 0.3194], ["Si", 0.875, 0.375, 0.3194], ["Si", 0.625, 0.625, 0.3194], ["Si", 0.875, 0.875, 0.3194], ["Si", 0.0, 0.0, 0.2738], ["Si", 0.25, 0.25, 0.2738], ["Si", 0.0, 0.5, 0.2738], ["Si", 0.25, 0.75, 0.2738], ["Si", 0.5, 0.0, 0.2738], ["Si", 0.75, 0.25, 0.2738], ["Si", 0.5, 0.5, 0.2738], ["Si", 0.75, 0.75, 0.2738], ["Si", 0.125, 0.375, 0.2281], ["Si", 0.375, 0.125, 0.2281], ["Si", 0.125, 0.875, 0.2281], ["Si", 0.375, 0.625, 0.2281], ["Si", 0.625, 0.375, 0.2281], ["Si", 0.875, 0.125, 0.2281], ["Si", 0.625, 0.875, 0.2281], ["Si", 0.875, 0.625, 0.2281], ["Si", 0.0, 0.25, 0.1825], ["Si", 0.25, 0.0, 0.1825], ["Si", 0.0, 0.75, 0.1825], ["Si", 0.25, 0.5, 0.1825], ["Si", 0.5, 0.25, 0.1825], ["Si", 0.75, 0.0, 0.1825], ["Si", 0.5, 0.75, 0.1825], ["Si", 0.75, 0.5, 0.1825], ["Si", 0.125, 0.125, 0.1369], ["Si", 0.375, 0.375, 0.1369], ["Si", 0.125, 0.625, 0.1369], ["Si", 0.375, 0.875, 0.1369], ["Si", 0.625, 0.125, 0.1369], ["Si", 0.875, 0.375, 0.1369], ["Si", 0.625, 0.625, 0.1369], ["Si", 0.875, 0.875, 0.1369], ["Si", 0.9996, 0.001, 0.0882], ["Si", 0.2533, 0.2476, 0.0919], ["Si", 0.9989, 0.4997, 0.0909], ["Si", 0.2487, 0.7528, 0.0896], ["Si", 0.502, 0.9969, 0.0887], ["Si", 0.7524, 0.2456, 0.0897], ["Si", 0.4953, 0.5019, 0.0932], ["Si", 0.7485, 0.7495, 0.0905], ["Si", 0.123, 0.3691, 0.0471], ["Si", 0.3787, 0.1274, 0.0439], ["Si", 0.1293, 0.8779, 0.0409], ["Si", 0.3712, 0.6224, 0.0451], ["Si", 0.6198, 0.3753, 0.0503], ["Si", 0.8694, 0.1203, 0.0381], ["Si", 0.6219, 0.8663, 0.0407], ["Si", 0.8739, 0.6231, 0.0451], ["Si", 0.0263, 0.2288, 0.9988], ["Si", 0.2382, 0.0281, 0.9964], ["Si", 0.9826, 0.7637, 0.0001], ["Si", 0.2658, 0.4723, 0.0028], ["Si", 0.4851, 0.2772, 0.0008], ["Si", 0.7682, 0.9617, 0.9931], ["Si", 0.5178, 0.7107, 0.9972], ["Si", 0.7258, 0.5091, 0.0047], ["Zr", 0.6339, 0.6336, 0.5385], ["O", 0.0062, 0.0646, 0.6002], ["Zr", 0.6824, 0.9083, 0.8827], ["O", 0.0469, 0.7453, 0.5891], ["O", 0.6443, 0.8059, 0.5083], ["O", 0.8349, 0.4276, 0.7978], ["O", 0.0611, 0.4493, 0.7597], ["O", 0.9117, 0.5125, 0.8896], ["O", 0.5464, 0.2414, 0.9526], ["O", 0.6585, 0.1556, 0.7972], ["O", 0.8853, 0.8533, 0.755], ["O", 0.7696, 0.9331, 0.581], ["Ga", 0.6703, 0.0666, 0.7428], ["O", 0.1317, 0.0554, 0.7382], ["O", 0.0148, 0.2272, 0.6762], ["Zr", 0.8134, 0.2535, 0.8171], ["Zr", 0.9288, 0.5688, 0.7512], ["Ga", 0.9396, 0.824, 0.821], ["O", 0.7166, 0.5089, 0.5808], ["Zr", 0.3474, 0.0609, 0.8888], ["O", 0.553, 0.7475, 0.5868], ["O", 0.2008, 0.5635, 0.6673], ["O", 0.7249, 0.6662, 0.7349], ["O", 0.779, 0.6398, 0.4978], ["O", 0.4933, 0.0429, 0.7498], ["Ga", 0.2805, 0.4696, 0.6239], ["O", 0.2784, 0.2744, 0.7484], ["Ga", 0.2997, 0.4127, 0.9065], ["O", 0.2692, 0.3037, 0.6392], ["O", 0.1269, 0.125, 0.9804], ["O", 0.8874, 0.3808, 0.4715], ["O", 0.4458, 0.59, 0.7162], ["Zr", 0.053, 0.8802, 0.7283], ["Ga", 0.038, 0.4452, 0.5634], ["O", 0.2668, 0.6343, 0.8779], ["O", 0.3071, 0.0618, 0.67], ["Zr", 0.4688, 0.5243, 0.7796], ["O", 0.5066, 0.0057, 0.6155], ["O", 0.034, 0.2818, 0.5691], ["O", 0.1563, 0.0587, 0.8743], ["Zr", 0.1953, 0.3889, 0.7968], ["O", 1.0, 0.2958, 0.949], ["O", 0.7096, 0.9857, 0.9434], ["O", 0.6261, 0.6096, 0.9841], ["Ga", 0.0665, 0.6541, 0.6458], ["O", 0.7733, 0.4176, 0.9659], ["O", 0.0387, 0.6953, 0.9556], ["Zr", 0.8056, 0.5219, 0.6491], ["O", 0.5164, 0.2787, 0.579], ["O", 0.4482, 0.7369, 0.9491], ["O", 0.3089, 0.8778, 0.8532], ["Zr", 0.464, 0.6618, 0.8887], ["O", 0.8808, 0.8644, 0.9828], ["Ga", 0.6904, 0.714, 0.7922], ["O", 0.0421, 0.9996, 0.5076], ["O", 0.117, 0.2273, 0.8181], ["Zr", 0.2213, 0.7407, 0.8203], ["O", 0.6638, 0.9339, 0.7029], ["Zr", 0.0969, 0.2234, 0.8886], ["Zr", 0.4022, 0.1751, 0.6131], ["Ga", 0.781, 0.5239, 0.8465], ["O", 0.54, 0.3574, 0.7527], ["O", 0.9088, 0.186, 0.7687], ["O", 0.4268, 0.7931, 0.6761], ["O", 0.3133, 0.9979, 0.95], ["Zr", 0.9316, 0.9002, 0.6033], ["O", 0.8596, 0.429, 0.7065], ["Zr", 0.1294, 0.1279, 0.5423], ["O", 0.4883, 0.2146, 0.8613], ["O", 0.7101, 0.3729, 0.876], ["O", 0.4377, 0.7064, 0.8192], ["O", 0.844, 0.9222, 0.8546], ["Ga", 0.9511, 0.2177, 0.6188], ["O", 0.4287, 0.5397, 0.617], ["Ga", 0.5981, 0.3149, 0.6952], ["O", 0.4994, 0.1948, 0.6728], ["Zr", 0.0849, 0.5969, 0.9035], ["O", 0.3734, 0.3743, 0.469], ["O", 0.6249, 0.5673, 0.819], ["O", 0.9061, 0.2376, 0.8752], ["O", 0.2775, 0.0912, 0.5741], ["O", 0.375, 0.881, 0.4689], ["O", 0.6307, 0.4603, 0.666], ["Ga", 0.8581, 0.3657, 0.9182], ["O", 0.2779, 0.5742, 0.7775], ["Ga", 0.5596, 0.326, 0.9002], ["O", 0.1956, 0.2277, 0.4946], ["O", 0.1484, 0.7927, 0.6782], ["Ga", 0.7813, 0.8022, 0.7002], ["O", 0.53, 0.024, 0.5098], ["O", 0.0273, 0.5391, 0.5102], ["O", 0.849, 0.6672, 0.8131], ["Zr", 0.4711, 0.9718, 0.6811], ["O", 0.1913, 0.5195, 0.5728], ["O", 0.2798, 0.2432, 0.9077], ["Zr", 0.4632, 0.2182, 0.7947], ["O", 0.914, 0.8879, 0.669], ["O", 0.7226, 0.6928, 0.6492], ["Ga", 0.1291, 0.6599, 0.5423], ["Ga", 0.8857, 0.2648, 0.7159], ["O", 0.9688, 0.5146, 0.6135], ["O", 0.7263, 0.2514, 0.5098], ["Zr", 0.2762, 0.6868, 0.7165], ["Zr", 0.202, 0.1905, 0.697], ["O", 0.9346, 0.6424, 0.6865], ["O", 0.6374, 0.734, 0.8867], ["O", 0.3074, 0.8308, 0.7607], ["O", 0.2113, 0.5002, 0.9511], ["O", 0.5122, 0.976, 0.867], ["Zr", 0.447, 0.9042, 0.8046], ["O", 0.0887, 0.9049, 0.8016], ["O", 0.7276, 0.2009, 0.7073], ["O", 0.3747, 0.3761, 0.987], ["O", 0.2223, 0.7368, 0.5046], ["O", 0.0911, 0.7025, 0.7567], ["Zr", 0.6816, 0.3297, 0.5668], ["Zr", 0.5332, 0.6409, 0.6532], ["O", 0.8697, 0.8682, 0.4772], ["O", 0.0545, 0.7173, 0.8536], ["O", 0.5324, 0.5189, 0.5042], ["O", 0.3336, 0.0814, 0.8118], ["O", 0.3834, 0.3887, 0.8152], ["Zr", 0.5946, 0.918, 0.5605], ["Ga", 0.1588, 0.0627, 0.8045], ["O", 0.801, 0.2892, 0.6162], ["O", 0.154, 0.4185, 0.8685], ["O", 0.4597, 0.4712, 0.9001], ["O", 0.6316, 0.8659, 0.8026]]}, "definitions": "The barrier for holes is the channel's valence edge less the insulator's, and that for electrons is the insulator's conduction edge less the channel's. By our own rule, the glass's valence edge passes over one filled level for every 20 anions, which in oxides usually puts it 0.2 to 0.7 eV under the highest, and with nitrogen can put it further. Its conduction edge passes over up to as many empty levels that are spread over fewer than ten atoms.", "run_times": ["r²SCAN and HSE06 on the channel's crystal in our DFT code (8 atoms): 26 s on 16 vCPUs (Intel Xeon).", "melt, quench and vibrations of the glass with PET-MAD, 6 runs (112 atoms): 2,018 to 3,136 s each on 4 vCPUs (AMD EPYC).", "r²SCAN relaxation of the glass in our DFT code, 6 runs (112 atoms): 100 to 1,210 s each on 16 vCPUs (AMD EPYC, Intel Xeon).", "levels of the glass in our DFT code, once with HSE06 and twice with dielectric-dependent PBE0, 6 runs (112 atoms): 332 to 694 s each on 16 vCPUs (AMD EPYC, Intel Xeon).", "melt and quench of the insulator on the channel with PET-MAD, 10 runs (216 atoms): 695 to 1,770 s each on 16 vCPUs (AMD EPYC, Intel Xeon).", "r²SCAN relaxation of the stack in our DFT code, 10 runs (216 atoms): 104 to 413 s each on 16 vCPUs (AMD EPYC, Intel Xeon)."]}